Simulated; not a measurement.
{"formula": "BiRuO5", "space_group": "P1", "property": "lattice thermal conductivity", "of": {"temperature_K": 300}, "method": {"name": "harmonic phonons by finite displacements in r²SCAN+rVV10", "program": "Our DFT code for the forces and phonopy 4.13 for the interpolation, with our own scripts for the force constants and sums", "known_error": "In our tests of r²SCAN, 11 of 136 crystals with a measured structure had an imaginary mode, and in 7 crystals whose lowest mode was at 20i to 73i cm⁻¹, VASP's lay within 9 cm⁻¹ of it."}, "notes": ["Wavevectors q are in the reciprocal axes of the conventional cell.", "The vibrations are calculated without spin–orbit coupling, which can shift them with such heavy atoms.", "The remaining notes are on the crystal's structure and ground state.", "Without a U, the gap in r²SCAN+rVV10 of a compound with moments on an open d shell can be several times too narrow.", "The magnetic orders were compared without spin–orbit coupling, which is strong on Ru, and can change which is lowest.", "r²SCAN+rVV10 can choose the wrong magnetic order, or give one to a crystal that really has none."], "caution": "Some of these results are doubtful; see the notes after them.", "values": {"conductivity_W_per_m_K": null}, "structure": {"cell": {"a": 5.632, "b": 5.713, "c": 8.092, "alpha": 111.01, "beta": 90.32, "gamma": 113}, "sites": [["Bi", "1a", 0, 0, 0], ["Bi", "1a", 0.4127, 0.7757, 0.6358], ["Ru", "1a", 0.4056, 0.6367, 0.0677], ["Ru", "1a", 0.7871, 0.3442, 0.5823], ["O", "1a", 0.0793, 0.3418, 0.5019], ["O", "1a", 0.0512, 0.743, 0.7529], ["O", "1a", 0.2399, 0.3286, 0.8787], ["O", "1a", 0.259, 0.4753, 0.215], ["O", "1a", 0.2801, 0.8886, 0.1281], ["O", "1a", 0.5765, 0.0014, 0.4353], ["O", "1a", 0.6277, 0.5061, 0.5052], ["O", "1a", 0.5832, 0.8164, 0.8846], ["O", "1a", 0.7112, 0.2635, 0.7703], ["O", "1a", 0.7385, 0.7283, 0.1396]], "relaxed_in": "r²SCAN+rVV10", "starting_structure": "a calculated one from the Alexandria database"}, "ground_state": {"method": "r²SCAN+rVV10", "program": "our DFT code", "energy_above_hull_meV_per_atom": 159, "magnetic_order": "antiferromagnetic"}, "notes_on_the_results": {"notes": ["No conductivity was calculated, since the Boltzmann equation needs every phonon to be real.", "With so small a gap the electrons are smeared by 0.15 eV, as a metal's are, which can put some of them across it.", "There are imaginary modes at 1 of the 8 wavevectors that were calculated. The lowest calculated mode is 21i cm⁻¹ at q = (0, 1/2, 0). It has 70% of its kinetic energy on Bi and 23% on O. O moves furthest. So the crystal would probably distort at 0 K, unless zero-point motion prevents it. Heat can make such a structure stable, which harmonic phonons can't show.", "The remaining notes are on the crystal's structure and ground state.", "The crystal's relaxation moved far from the starting structure."]}, "run_times": {"this_property": ["Our DFT code, r²SCAN+rVV10 single point, 422 runs (spin-polarised): from 36 s (28 atoms, 128 k-points) to 5.3 min (28 atoms, 320 k-points) on 16 vCPUs (AMD EPYC), summing to 18 h.", "Our DFT code, r²SCAN+rVV10 single point, 84 runs (56 atoms, 160 k-points, spin-polarised): 3.2 to 5.7 min each on 32 vCPUs (AMD EPYC), summing to 5.9 h.", "phonopy, phonon spectrum and thermal properties from given force constants (14 atoms): 3 s on 4 vCPUs (Intel Xeon).", "phonopy, phonon density of states from given force constants (14 atoms): 2 s on 4 vCPUs (Intel Xeon).", "Together these used 475 vCPU-hours."]}}